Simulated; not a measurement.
{"step": "CpH* → (Cp)* + H*", "abbreviations": {"CpH": "cyclopentadiene, C5H6", "Cp": "cyclopentadienyl, C5H5"}, "face": "W(110)", "about": "Part of a network of reactions for the thermal atomic layer deposition of W on itself. The slab was cut from the crystal at rev-vdW-DF2's lattice (a = 3.172 Å), and is 6.7 Å thick, with its lowest 50% of atoms held. In rev-vdW-DF2's tests of this slab with Cl, CO and an adatom, a finer k-mesh than the energies' moved an energy of adsorption by up to 0.04 eV (2.1%), a wider cell (where the site was the same) by 0.010 eV (0.5%), and more held layers by 0.02 eV (0.8%), where the percentages are of those energies' mean size.", "method": "Plane-wave PAW DFT in our DFT code. rev-vdW-DF2 made the structures and vibrations, from starts that learned potentials proposed, and r²SCAN+rVV10, optB88-vdW and RPBE are single points on those structures. optB88-vdW is close kin to rev-vdW-DF2, so their agreement shows little, and RPBE has no dispersion, so it binds large fragments too weakly. A star marks what is adsorbed. Each fragment is alone in its cell on a clean face, where a film that grows is crowded and rough. Energies are electronic, with no zero-point energy unless they say so. The slab is W64, with its lowest 32 atoms held, in a cell of 1.14 nm² by 22.5 Å, with a dipole correction. Its k-mesh is 3×3 for structures and 3×3 for energies, which are extrapolated from a Gaussian smearing of 0.2 eV. Each energy had a search for lower electronic states. rev-vdW-DF2's also tested for a magnet, and the other methods have spin only where it found one. Wavenumbers are with the slab held still, so by the reduced mass the stretch of a bond to one of its atoms is too low, by up to about half where that atom is much the lighter. Reactants and products are each at their lowest found, and apart, from runs that aren't among those timed here. Free molecules and solids were relaxed in rev-vdW-DF2 too, in cells and meshes of their own, and each method has one cutoff for them and the slab. Atoms count as bonded within 1.22 times the sum of their covalent radii plus 0.1 Å, and hollows of different stacking aren't told apart.", "search": "The learned potential PET-MAD began 18 scans and 40 guesses with the bonds half made, and refined the lowest, which it also tried at 24 other places. Another learned potential climbed from 32 copies of the lowest tops. DFT tried 4 of the lowest paths, and a lower one may exist. Moves between sites and conformers are taken to be faster than the step. One calculator jumped between all these structures, which is the likely cause of any warning on its trajectory's energy.", "known_errors": ["Against 15 barriers of small molecules on Ru, Rh, Ir and NiAl, derived from measurements (three are those of functionals that match molecular beams, one of them RPBE), the mean absolute error was 0.41 eV (46% of the mean size) in rev-vdW-DF2, 0.50 (55%) in r²SCAN+rVV10, 0.35 (39%) in optB88-vdW and 0.16 (18%) in RPBE. On average rev-vdW-DF2 put the 7 from the gas 0.56 eV (77%) too low, the 5 splittings on the surface 0.29 eV (31%) too low and the 3 recombinations 0.28 eV (22%) too high. In rev-vdW-DF2, 29 differences between them of over 0.2 eV (0.87 on average) were 58% off, and 86% had the right sign. So rev-vdW-DF2 missed our pass mark (0.2 eV and 25%, with differences under 50% off and 85% right in sign). RPBE met it. Trends between faces are barely tested. No measured case had a halogen, a precursor or a large ligand, or was on Mo or a silicide.", "A random 162 steps were searched again on PET-MAD alone, about three times as hard and from another seed. In rev-vdW-DF2 its top was over 0.1 eV lower (about 14% of a typical barrier) in 24, and that much higher in 11. Only 10 of the lower ones were converged saddles that lead to the products, and those were at most 0.5 eV lower.", "As a test of the program alone, VASP made r²SCAN+rVV10 single points on the same structures for 1099 steps of smaller fragments without spin. Its barriers differed from our DFT code's by a mean 0.004 eV (0.6% of their mean size), and by at most 0.03."], "outcome": "The top is a saddle that was converged on DFT's forces, with a negative curvature along its mode. DFT relaxations from its two sides gave the structures before and after it. Those could stop at 0.05 eV/Å, so either may be a shelf and no true minimum.", "top_above_the_reactants_eV": {"rev-vdW-DF2": 0.25, "r²SCAN+rVV10": 0.24, "optB88-vdW": 0.31, "RPBE": 0.29, "range": "0.07 eV, 26% of their mean size (0.07 eV without RPBE)"}, "top_above_the_free_molecule_eV": {"rev-vdW-DF2": -2.35, "r²SCAN+rVV10": -2.73, "optB88-vdW": -2.1, "RPBE": -0.95, "range": "1.78 eV, 88% of their mean size (0.63 eV without RPBE)", "signs": "agree"}, "reaction_energy_eV": {"rev-vdW-DF2": -0.61, "r²SCAN+rVV10": -0.75, "optB88-vdW": -0.55, "RPBE": -0.56, "range": "0.20 eV, 32% of their mean size (0.20 eV without RPBE)", "signs": "agree"}, "rates": {"about": "By transition-state theory, at kT/h over the highest in free energy of the top and the two sides, with no tunnelling, diffusion or count of equivalent paths. Where two fragments meet, a constant is per site, and is to be multiplied by both coverages. The adsorbate's atoms vibrate harmonically on a rigid slab, with imaginary modes and those under 50 cm⁻¹ raised to that, which understates the entropy of what is loosely bound.", "°C": [200, 300, 400], "forward": {"rev-vdW-DF2_zero_point_change_to_the_top_eV": -0.12, "rev-vdW-DF2_prefactor_over_the_top_at_300_°C_per_s": "8.2e+12", "log10_rate_constant_per_s": {"rev-vdW-DF2": [11.5, 11.8, 12.0], "r²SCAN+rVV10": [11.5, 11.8, 12.0], "optB88-vdW": [10.8, 11.2, 11.5], "RPBE": [11.1, 11.5, 11.7], "range": [0.7, 0.6, 0.5], "range_without_RPBE": [0.7, 0.6, 0.5]}}, "backward": {"rev-vdW-DF2_zero_point_change_to_the_top_eV": 0.0, "rev-vdW-DF2_prefactor_over_the_top_at_300_°C_per_s": "6.9e+12", "log10_rate_constant_per_s": {"rev-vdW-DF2": [3.6, 5.3, 6.4], "r²SCAN+rVV10": [2.1, 4.0, 5.4], "optB88-vdW": [3.6, 5.3, 6.4], "RPBE": [3.7, 5.4, 6.5], "range": [1.6, 1.4, 1.1], "range_without_RPBE": [1.5, 1.3, 1.0]}}, "from_the_gas": {"about": "Of an ideal gas that is trapped at every collision, and then either leaves or takes this step, on 15 sites a nm².", "collisions_per_site_and_s_at_10_Pa": [9900.0, 9000.0, 8300.0], "log10_chance_per_collision": {"rev-vdW-DF2": [0.0, 0.0, 0.0], "r²SCAN+rVV10": [0.0, 0.0, 0.0], "optB88-vdW": [0.0, 0.0, 0.0], "RPBE": [0.0, 0.0, 0.0], "range": [0.0, 0.0, 0.0], "range_without_RPBE": [0.0, 0.0, 0.0]}}}, "in_rev-vdW-DF2": {"apart": {"CpH*": "C to 2 W (×2); C to 1 W (×2); H to 1 W", "(Cp)*": "C to 1 W; C to 2 W (×4)", "H*": "H to 3 W"}, "along_the_path": {"before": {"eV_against_the_top_on_the_structures_mesh": -0.25, "parting_C7–H8_Å": 1.15, "bonded": "C to 2 W (×2); C to 1 W (×3); H to 1 W"}, "top": {"eV_against_the_top_on_the_structures_mesh": 0.0, "parting_C7–H8_Å": 1.48, "bonded": "C to 2 W (×3); C to 1 W (×2); H to 1 W"}, "after": {"eV_against_the_top_on_the_structures_mesh": -0.74, "parting_C7–H8_Å": 2.58, "bonded": "C to 2 W (×2); C to 1 W (×3); H to 3 W"}}, "at_the_top": {"bonds_to_the_slab_Å": {"C1–W(s)": [2.37, 2.49], "C3–W(s)": [2.31, 2.53], "C5–W(s)": [2.32, 2.48], "C7–W(s)": [2.36], "H8–W(s)": [1.83], "C10–W(s)": [2.25]}, "own_bonds_Å": {"C1–C3": 1.49, "C3–C5": 1.53, "C5–C7": 1.49, "C1–C10": 1.49, "C7–C10": 1.49}, "bader_charge_e": -1.18, "bader_charges_e": {"C1": -0.29, "C3": -0.3, "C5": -0.31, "C7": -0.12, "C10": -0.23}, "work_function_eV": {"clean": 5.02, "with_it": 4.23}, "d_band_centre_of_the_bonded_atoms_when_clean_eV": 0.0, "largest_move_of_a_slab_atom_Å": 0.16, "wavenumbers_cm-1": "978i 123 137 159 303 341 402 540 573 667 685 715 756 806 860 890 901 906 934 1007 1027 1067 1170 1194 1217 1262 1280 1750 2978 3027 3041 3045 3062", "structure_Å": "C1 0.00 0.00 2.07; H2 0.92 -0.12 2.64; C3 -1.00 -1.11 2.02; H4 -0.88 -1.95 2.71; C5 -2.37 -0.43 2.03; H6 -3.17 -0.96 2.56; C7 -2.19 1.01 2.38; H8 -2.95 2.07 1.68; H9 -2.68 1.34 3.30; C10 -0.74 1.29 2.19; H11 -0.27 2.11 2.75; W(s) -0.14 1.18 0.02; W(s) 0.65 -1.43 0.13; W(s) -2.04 -1.50 0.00; W(s) -2.95 1.07 0.15"}}, "notes": ["No barrier was sought between the gas and its adsorbed state."], "run_times": ["a search for a fragment's poses with the learned potential PET-MAD (75 atoms): 257 s on 16 vCPUs (Intel Xeon).", "a search for a step's saddles with the learned potential PET-MAD (75 atoms): 700 s on 16 vCPUs (AMD EPYC).", "rev-vdW-DF2 search for a saddle and its ends in our DFT code, with the learned potential PET-MAD choosing the steps, 2 runs (75 atoms): 618 to 1,213 s each on 16 vCPUs (AMD EPYC).", "rev-vdW-DF2 relaxation of a slab in our DFT code (64 atoms): 78 s on 16 vCPUs (Intel Xeon).", "rev-vdW-DF2 single point on a slab in our DFT code, with a search for lower electronic states, 3 runs (64 to 75 atoms): 35 to 927 s each on 16 vCPUs (AMD EPYC, Intel Xeon).", "r²SCAN+rVV10 single point on a slab in our DFT code, with a search for lower electronic states, 2 runs (64 to 75 atoms): 128 to 196 s each on 16 vCPUs (AMD EPYC, Intel Xeon).", "optB88-vdW single point on a slab in our DFT code, with a search for lower electronic states, 2 runs (64 to 75 atoms): 52 to 75 s each on 16 vCPUs (AMD EPYC).", "RPBE single point on a slab in our DFT code, with a search for lower electronic states, 2 runs (64 to 75 atoms): 36 to 43 s each on 16 vCPUs (AMD EPYC).", "searches for saddles and their ends with a learned potential, and not DFT (75 atoms): 20 s on one shared H100.", "rev-vdW-DF2 force constants of an adsorbate by finite differences in our DFT code, 2 runs (75 atoms): 975 to 2,251 s each on 16 vCPUs (AMD EPYC, Intel Xeon)."]}